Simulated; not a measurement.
{"property": "capture of carriers at a defect's level", "host": "germanium", "formula": "Ge", "space_group": "Fd-3m", "defect": "N on a site of Ge", "symbol": "N_Ge", "level": "(+1/0)", "series": ["Capture at the levels of N_Ge in germanium", "Capture at the (+1/0) level of N_Ge in germanium, alone and with a neighbouring defect", "Capture at the (+1/0) level of defects on a site of Ge in germanium", "Capture at the (+1/0) level of N on a group-IV site, in several hosts"], "method": "Every value is calculated by DFT, and not measured, in our plane-wave PAW DFT code. Each is under its method's name: the screened hybrid HSE06; DD-r²SCAN, which is r²SCAN with a share of 1/ε∞ = 0.065 of unscreened exact exchange; the middle-range hybrid HISS; or plain r²SCAN, whose gap is too narrow. The cell has 216 sites, on the measured lattice (at 298 K, doi:10.1107/S0021889875010965), with a shifted 2×2×2 k-mesh and smooth cutoffs centred on 480 eV (HSE06 and HISS) and 510 eV (DD-r²SCAN and r²SCAN). The defect's runs and the band edges take large frozen cores for Ge. Each charge's start came from a search of many sites, shapes and spins in r²SCAN and HSE06, on an earlier build. HSE06 relaxed those starts. To find two states that a downhill path joins, one charge's structure is then given the other charge and relaxed. Each method relaxed both states at those spins, and followed each along the line through the minima, with closed shells kept unpolarised. Lower electronic states were searched for at both minima's structures, and not at the other points. The points take a looser SCF tolerance than the default, which moved a test's energy by under 0.2 meV. Where the carrier leaves its orbital on the defect, the difference of the two curves is extended as a straight line. Levels have Kumagai and Oba's correction (Phys. Rev. B 89, 195205), and count from that method's own band edges. Cross-sections follow Alkauskas, Yan and Van de Walle (Phys. Rev. B 90, 075202), on each method's anharmonic curves. All take HSE06's electron–phonon coupling with the bands within 26 meV of the edge, uncorrected for the cell's charge, and a point charge's Sommerfeld factor at HSE06's harmonic mean mass. That analysis is by our own code. There is no spin–orbit coupling, dispersion term, vibrational entropy or narrowing of the gap by vibrations.", "lab_check": {"result": "This kind missed most of the marks that were set before it was compared with measurements. Only its levels passed. The figures are HSE06's, mostly for Si, Ge and GaN, and no gate oxide or silicon nitride was checked.", "levels": "Passed in HSE06 and DD-r²SCAN, and missed in the other two. 55 of 57 were found, and missed by 0.13 eV on average (10% of the gap), and by up to 0.67. DD-r²SCAN's missed by 0.13, HISS's by 0.18 and r²SCAN's by 0.28. Differences within a host missed by 0.14 eV, which is 90% of their mean size, though those over 0.2 eV had the right sign in 93% of pairs. The only three in oxides (Ga₂O₃ and ZnO) were all about 0.4 eV too shallow (34 to 71% of their depth). HSE06's gaps of GaN and AlN are 8% too narrow, and the other hybrids' 5 to 16% too wide. Oxides' gaps may be further off.", "relaxation_energies": "Missed. 20 were too large by 0.17 eV on average (53% of the measured mean), as an offset and not a factor, and the other hybrids' were larger still. In GaN about 0.07 eV of that comes from how the measured ones are defined. Changes within a host were good to 28%, and those over 0.1 eV had the right sign in 96% of pairs. Ten phonon energies were 37% too low, largely as they leave out the ions beyond the cell.", "light": "Missed. All 16 energies were too low, by 0.45 eV on average (17%; DD-r²SCAN's missed by 12% and HISS's by 11%) and by up to 1.3 in ZnO, though changes over 0.2 eV within a host all had the right sign. Ten widths in GaN were within 11% on average, but their order was unreliable.", "cross_sections": "Missed badly. 30 of 44 got a value. The 16 that release under three times their relaxation energy were off by a median factor of 10, and by up to 10⁵. The other 14 were off by a median factor of about 6,000, and by up to 10¹⁰ or more, nearly all too low, as were all 7 at attractive centres.", "barriers": "Missed. The cross-sections' own had a value for only 11, which missed by 0.02 eV on average, or as much as their size. Of the 16 classical barriers on the curves, 8 were under 0.1 eV, and the rest were 0.12 to 2.3 eV. So a high barrier or a small cross-section here doesn't show that the real capture is slow."}, "known_error": "A random sample, of 69 levels of 25 defects, was repeated in HSE06 in a cell about twice as large, at one k-point. In gaps over 2 eV the levels moved by 0.3% of the gap on average, the relaxation energies by 1.5% of their mean and the barriers by 5% of theirs. In narrower gaps those were 1.3%, 7% and 27%, the last mostly in a few cases. Cross-sections typically moved under twofold, but at worst by over 10⁵ (in Ge). By the later, fuller set of those repeats, about one in nine distances between the minima, and one in seven Huang–Rhys factors, moved by 10% or more. Searching 26 crossings in all coordinates changed their barriers by about 20% of their mean, and lowered 5 by over 0.1 eV. In a small cell, VASP's HSE06 repeated 172 sums of the two relaxation energies to 0.3% of their mean in the wider gaps, and to 0.5% in the narrower. In one more it ended in another electronic state, and was 55% higher. A barrier that rests on an extended curve is rough. Searching 61 defects again, with three times the random moves, found a lower state at 7 of their 183 stable charges (4%).", "definitions": "Q is the mass-weighted distance along the straight line from the higher charge's minimum (x = 0) to the lower's (x = 1). A charge's relaxation energy is its energy at the other's structure above its own minimum. Its phonon energy is from the cell's curvature along Q about that minimum, and its Huang–Rhys factor counts the phonons in its relaxation. A barrier on the curves is the least classical energy at which the two states meet, with the carrier at its band's edge. Tunnelling or a crossing off the line can make a real activation energy far lower, and a repulsive centre's field adds to it. Marcus's is (released − λ)²/4λ, for the mean relaxation energy λ, where the two are within twofold. A capture is inverted if it releases more than the final charge's relaxation energy. Light's energies are vertical ones, between the level and that band's edge. They're given where they lie in the gap and both charges keep the carrier on the defect, and don't show that it glows. A width is at half height, for a Gaussian. It takes one vibration along the line for all those in the cell, and so is narrower than they would give wherever soft and stiff ones both take part. A cross-section is for direct capture by many phonons alone, into one final structure, and is the coefficient over √(3kT/m), with the density-of-states mass. It leaves out capture through excited or hydrogen-like states, other vibrations, Auger capture and light, so a real one can be far larger. The carrier is taken to be in its band, though many oxides trap holes by themselves. A host's atom between the sites, with an empty site beside it, has sometimes just swung aside by about 1 Å, with its bonds whole. A small v is a vacancy.", "band_gap_eV": {"HSE06": 0.79, "DD-r²SCAN": 0.7, "HISS": 1.06, "r²SCAN": 0.45}, "level_above_valence_band_eV": {"HSE06": 0.31, "DD-r²SCAN": 0.21, "HISS": 0.55, "r²SCAN": 0.06}, "distance_between_the_minima_u½Å": {"HSE06": 0.85, "DD-r²SCAN": 0.82, "HISS": 0.84, "r²SCAN": 0.76}, "longest_move_of_an_atom_Å": {"HSE06": 0.02, "DD-r²SCAN": 0.02, "HISS": 0.02, "r²SCAN": 0.02}, "states": [{"charge": 1, "net_spin_μB": 0, "structure_in_HSE06": "One N lies on a 4-fold site of Ge, with 4 Ge at 2.11 Å.", "relaxation_energy_eV": {"HSE06": 0.03, "DD-r²SCAN": 0.03, "HISS": 0.03, "r²SCAN": 0.03}, "phonon_energy_meV": {"HSE06": 19, "DD-r²SCAN": 19, "HISS": 20, "r²SCAN": 19}, "Huang_Rhys_factor": {"HSE06": 1.7, "DD-r²SCAN": 1.5, "HISS": 1.7, "r²SCAN": 1.3}}, {"charge": 0, "net_spin_μB": 1, "structure_in_HSE06": "One N lies on a 4-fold site of Ge, with 4 Ge at 2.12 Å.", "relaxation_energy_eV": {"HSE06": 0.03, "DD-r²SCAN": 0.03, "HISS": 0.03, "r²SCAN": 0.02}, "phonon_energy_meV": {"HSE06": 19, "DD-r²SCAN": 19, "HISS": 20, "r²SCAN": 19}, "Huang_Rhys_factor": {"HSE06": 1.6, "DD-r²SCAN": 1.5, "HISS": 1.6, "r²SCAN": 1.3}}], "electron_capture": {"reaction": "N_Ge(+1) + e⁻ → N_Ge(0)", "centre": "attractive", "energy_released_eV": {"HSE06": 0.48, "DD-r²SCAN": 0.49, "HISS": 0.52, "r²SCAN": 0.38}, "barrier_rests_on_an_extended_curve_in": "HSE06, DD-r²SCAN, HISS and r²SCAN", "barrier_on_the_curves_eV": {"HSE06": 2.01, "DD-r²SCAN": 2.27, "HISS": "over 2.5", "r²SCAN": 1.75}, "Marcus's_barrier_eV": {"HSE06": 1.63, "DD-r²SCAN": 1.81, "HISS": 1.75, "r²SCAN": 1.27}, "emitted_light_eV": {"HSE06": 0.45, "DD-r²SCAN": 0.46, "HISS": 0.48, "r²SCAN": 0.36}, "its_width_at_0_K_eV": {"HSE06": 0.06, "DD-r²SCAN": 0.05, "HISS": 0.06, "r²SCAN": 0.05}, "absorbed_light_that_frees_the_carrier_eV": {"HSE06": 0.51, "DD-r²SCAN": 0.52, "HISS": 0.55, "r²SCAN": 0.41}, "doubts_on_the_cross_section": "In HSE06 the capture releases over three times its relaxation energy, where one vibration gives far too little, and other routes usually take over. An attractive centre often captures much faster through its hydrogen-like states.", "direct_multiphonon_cross_section_at_300_K_cm²": {"HSE06": "under 1e-24", "DD-r²SCAN": "under 1e-24", "HISS": "under 1e-24", "r²SCAN": "under 1e-24"}, "in_HSE06": {"coupling_eV_per_u½Å": 0.016, "coupling_taken_at": "N_Ge(0)", "Sommerfeld_factor_at_300_K": 3.8}}, "hole_capture": {"reaction": "N_Ge(0) + h⁺ → N_Ge(+1)", "centre": "neutral", "energy_released_eV": {"HSE06": 0.31, "DD-r²SCAN": 0.21, "HISS": 0.55, "r²SCAN": 0.06}, "barrier_on_the_curves_eV": {"HSE06": 0.56, "DD-r²SCAN": 0.26, "HISS": 1.75, "r²SCAN": 0.01}, "Marcus's_barrier_eV": {"HSE06": 0.63, "DD-r²SCAN": 0.29, "HISS": 1.99, "r²SCAN": 0.01}, "emitted_light_eV": {"HSE06": 0.28, "DD-r²SCAN": 0.18, "HISS": 0.51}, "its_width_at_0_K_eV": {"HSE06": 0.06, "DD-r²SCAN": 0.06, "HISS": 0.06}, "absorbed_light_that_frees_the_carrier_eV": {"HSE06": 0.34, "DD-r²SCAN": 0.24, "HISS": 0.58, "r²SCAN": 0.09}, "doubts_on_the_cross_section": "In HSE06 the capture releases over three times its relaxation energy, where one vibration gives far too little, and other routes usually take over. The coupling along the line is very weak, as it is where symmetry forbids it, so other vibrations, or a band just past the edge, may carry the capture. With the coupling at N_Ge(0) instead, HSE06 gives 2.9e-23 cm².", "direct_multiphonon_cross_section_at_300_K_cm²": {"HSE06": "under 1e-24", "DD-r²SCAN": 2.4e-22, "HISS": "under 1e-24", "r²SCAN": 4.5e-20}, "in_HSE06": {"coupling_eV_per_u½Å": 0.0, "coupling_taken_at": "N_Ge(+1)", "Sommerfeld_factor_at_300_K": 1.0}}, "agreement_between_methods": {"the_level_lies": {"in the gap's lower half": "HSE06, DD-r²SCAN and r²SCAN", "in the gap's upper half": "HISS"}, "the_lower_barrier_on_the_curves_is": {"the hole's": "HSE06, DD-r²SCAN, HISS and r²SCAN"}, "the_electron's_capture_is": {"inverted": "HSE06, DD-r²SCAN, HISS and r²SCAN"}, "the_hole's_capture_is": {"inverted": "HSE06, DD-r²SCAN, HISS and r²SCAN"}, "range_of_λ_among_the_hybrids_as_percent_of_its_mean": 12}, "atoms_in_HSE06": {"orbital_that_takes_the_carrier": "By Löwdin's projections at x = 0.5 and one k-point, which can make like atoms differ, it has 10% on N1 (mostly s), 9% on Ge4 (mostly p), 9% on Ge3 (mostly p), 9% on Ge1 (mostly p) and 7% on Ge2 (mostly p), and 17% on the half of the atoms that is furthest from the defect.", "bonds_and_near_distances_that_change_most_Å_from_+1_to_0": ["Ge4–Ge12 2.511 → 2.498", "Ge4–Ge11 2.510 → 2.498", "Ge3–Ge9 2.510 → 2.498", "Ge2–Ge10 2.510 → 2.498", "Ge7–Ge4 2.510 → 2.498", "Ge3–Ge6 2.510 → 2.498"], "columns": "atom | place at x = 0, in Å from the defect's middle | move to x = 1, in Å | moments at x = 0 and 1, in μB", "nearest_atoms": ["N1 | 0.00 0.00 0.00 | 0.00 0.00 0.00 | 0.00 0.06", "Ge1 | -1.22 -1.22 1.22 | 0.00 0.00 0.00 | 0.00 0.08", "Ge2 | -1.22 1.22 -1.22 | 0.00 0.00 0.00 | 0.00 0.08", "Ge3 | 1.22 1.22 1.22 | 0.00 0.00 0.00 | 0.00 0.08", "Ge4 | 1.22 -1.22 -1.22 | 0.00 0.00 0.00 | 0.00 0.08", "Ge5 | 2.76 -0.03 2.76 | 0.00 0.02 0.00 | 0.00 0.02", "Ge6 | -0.03 2.76 2.76 | 0.02 0.00 0.00 | 0.00 0.02", "Ge7 | 2.76 -2.76 0.03 | 0.00 0.00 -0.02 | 0.00 0.02", "Ge8 | 0.03 -2.76 2.76 | -0.02 0.00 0.00 | 0.00 0.02", "Ge9 | 2.76 2.76 -0.03 | 0.00 0.00 0.02 | 0.00 0.02", "Ge10 | 0.03 2.76 -2.76 | -0.02 0.00 0.00 | 0.00 0.02", "Ge11 | -0.03 -2.76 -2.76 | 0.02 0.00 0.00 | 0.00 0.02", "Ge12 | 2.76 0.03 -2.76 | 0.00 -0.02 0.00 | 0.00 0.02"]}, "curves_in_HSE06": {"columns": "x | Q in u½Å | the cell's energy in eV above its own minimum, of N_Ge(+1) | of N_Ge(0). Brackets mark a point that the curve leaves out, as one charge's electrons are changing their state there or before it, and a dash one that wasn't obtained.", "points": ["-9.30 | -7.92 | 2.592 | –", "-6.77 | -5.77 | 1.394 | (1.731)", "-4.40 | -3.75 | 0.596 | (0.859)", "-2.11 | -1.79 | 0.138 | 0.291", "0.00 | 0.00 | 0.000 | 0.031", "0.50 | 0.43 | 0.008 | 0.008", "1.00 | 0.85 | 0.032 | 0.000", "3.13 | 2.67 | 0.312 | 0.142", "5.38 | 4.58 | 0.925 | 0.604", "7.64 | 6.51 | 1.877 | 1.403", "10.01 | 8.53 | (3.190) | 2.602"]}, "host_crystal": {"primitive_cell_Å": ["0.0000 2.8289 -2.8289", "-2.8285 -2.8288 0.0000", "0.0000 2.8289 2.8289"], "supercell_matrix": [[3, 6, 3], [3, 0, 3], [3, 0, -3]], "nearest_image_Å": 17, "means_over_directions_in_HSE06": {"optical_permittivity": 15.36, "static_permittivity": 15.4}, "masses_of_one_band_and_valley_in_HSE06": {"electron": {"density_of_states": 0.21, "harmonic_mean": 0.12}, "hole": {"density_of_states": 0.39, "harmonic_mean": 0.077}}}, "run_times": ["HSE06 relaxation and search for lower electronic states in our DFT code, 3 runs (216 atoms): 39 to 61 s each on one H200.", "HSE06 in our DFT code: both charges' relaxations, the points of both curves, and the searches for lower electronic states (216 atoms): 455 s on one H200.", "HSE06 relaxation of the perfect supercell, and band edges in the primitive cell, in our DFT code (216 atoms): 23 s on one H200.", "HSE06 electron–phonon couplings with the band edges in our DFT code (216 atoms): 442 s on one H200.", "DD-r²SCAN in our DFT code: both charges' relaxations, the points of both curves, and the searches for lower electronic states (216 atoms): 719 s on one H200.", "DD-r²SCAN relaxation of the perfect supercell, and band edges in the primitive cell, in our DFT code (216 atoms): 24 s on one H200.", "HISS in our DFT code: both charges' relaxations, the points of both curves, and the searches for lower electronic states (216 atoms): 522 s on one H200.", "HISS relaxation of the perfect supercell, and band edges in the primitive cell, in our DFT code (216 atoms): 38 s on one H200.", "r²SCAN in our DFT code: both charges' relaxations, the points of both curves, and the searches for lower electronic states (216 atoms): 4,617 s on 32 vCPUs (AMD EPYC).", "r²SCAN relaxation of the perfect supercell, and band edges in the primitive cell, in our DFT code (216 atoms): 76 s on 32 vCPUs (AMD EPYC)."]}